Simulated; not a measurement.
{"formula": "ZrSnS4", "space_group": "C2/m", "property": "refractive index and optical absorption", "method": {"name": "r²SCAN+rVV10 by independent particles, moved to HSE06's gap, without excitons, local fields, phonons or spin–orbit coupling", "program": "dft", "known_error": "In our tests on 54 crystals with direct gaps over 1.2 eV, it missed the refractive index measured below the gap by 3% on average, while Abbe numbers were about a quarter too high, and absorption near the edge was often only half the measured."}, "notes": ["Local fields would lower the index and the absorption most for light polarised perpendicular to its layers. In our tests on four layered semiconductors, that index less the one within the layers was 0.2 to 0.6 too high, so a large birefringence may be half the real one, and a small one many times too small or of the wrong sign."], "caution": "Some of these results are doubtful; see the notes after them.", "structure": {"cell": {"a": 13.367, "b": 3.657, "c": 6.417, "beta": 117.48}, "sites": [["Zr", "2a", 0, 0, 0], ["Sn", "2d", 0, 0.5, 0.5], ["S", "4i", 0.123, 0, 0.4576], ["S", "4i", 0.3773, 0, 0.0445]], "relaxed_in": "r²SCAN+rVV10", "starting_structure": "a calculated one from the Alexandria database"}, "values": {"refractive_index_at_long_wavelengths": 2.83, "electronic_permittivity": 8.0, "refractive_index_at_589_nm": 3.41, "refractive_index_at_589_nm_by_polarisation": {"at 42° from a": 2.81, "along b": 3.59, "at 15° from c": 3.77}, "birefringence_at_long_wavelengths": 0.415, "birefringence_at_589_nm": 0.962, "abbe_number": null, "onset_of_direct_absorption_at_1_per_μm_eV": 1.74, "onset_above_band_gap_eV": 0.89, "onset_of_direct_absorption_at_10_per_μm_eV": 2.27, "direct_absorption_at_589_nm_per_μm": 6.7, "efficiency_of_an_ideal_solar_cell_0.5_μm_thick_by_direct_absorption_percent": 11.9}, "ground_state": {"method": "r²SCAN+rVV10", "program": "dft", "energy_above_hull_meV_per_atom": 67, "magnetic_order": "none"}, "notes_on_the_results": {"notes": ["Every transition is moved up by 0.52 eV, which makes the least direct gap 1.39 eV, as in HSE06. The band gap in HSE06 is 0.85 eV, and without phonons nothing is absorbed between the two.", "The transition across r²SCAN+rVV10's least direct gap, at Γ, is weak: its Kane energy 2|p|²/m is 0.29 eV, as a mean over polarisations. The first transition at that point whose mean Kane energy is 1 eV or more lies 0.32 eV higher.", "Direct absorption that is under 1 per μm, but can still matter in a thick piece, begins at the least direct gap of 1.39 eV.", "Some polarisation reaches 1 per μm at 1.58 eV, and at 2.01 eV all of them do, a spread of 0.42 eV. The first polarisation lies along a and the last along b, 90° apart.", "Up to 8 eV, the mean ε₂, smoothed by 0.1 eV, has peaks of 6.9 at 2.8 eV, 6.4 at 3.9 eV and 12 at 6.6 eV.", "Light of 589 nm lies above the direct gap, so the index there is the real part of a complex one, which we haven't tested and which can change fast with the wavelength. The mean index rises by 0.2543 from 656 to 486 nm, for an Abbe number of 9.4, which doesn't count, since the crystal absorbs at or near those wavelengths.", "Sunlight (AM1.5G) offers 52.3 mA/cm² above the band gap of 0.85 eV, of which a film 500 nm thick on a mirror, with no reflection at its front, absorbs 23.8 by direct transitions. With only the radiative loss of a perfect absorber with that gap, a film's efficiency would be 11.9%. With so indirect a gap a real film also absorbs with a phonon's help, as silicon does, and could be far more efficient.", "The onsets share the error of HSE06's gap. In our tests on 27 semiconductors to which it gave under 1 eV, HSE06 missed the measured gap by 0.2 eV on average.", "The remaining notes are on the crystal's structure and ground state.", "In r²SCAN+rVV10, a gap as narrow as this crystal's is often half the real one, or less."]}, "run_times": {"this_property": ["HSE06 single point with band energies (6 atoms, 135 k-points, bands at 5 k-points): 18 s on 16 vCPUs (AMD EPYC).", "r²SCAN+rVV10 single point with independent-particle optics, 2 runs (6 atoms, 240 k-points): 16 s (1 k-point for the optics, 15 empty bands) and 4.3 min (32 empty bands, k·p interpolation between the k-points) on 4 vCPUs (AMD EPYC).", "Together these used 23 vCPU-minutes."]}}